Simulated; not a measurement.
{"formula": "Sc2Rh", "space_group": "I4/mcm", "property": "relaxed structure and formation energy", "method": {"name": "r²SCAN", "program": "dft", "known_error": "On alloys and other crystals with few anions or none in our tests, it missed measured formation enthalpies by 0.05 eV per atom and volumes by 1.5% on average. Its competing phases and elements may have used any of our builds. Put on one zero, their energies agreed within 0.13 meV per atom in nine of ten, but about one magnetic run in fifty ended in another state."}, "notes": ["A learned potential took the relaxation's first steps, and DFT finished it. No distortion of lower symmetry was looked for, except any that an order of spins or orbitals brings, so the crystal may be unstable against one.", "The hull is built from a list of measured and predicted phases of these elements, in the same method. Most of those were relaxed by a learned potential and then loosely by DFT, which in a few left the potential's cell as it was.", "In our tests the cohesive energies of 22 transition metals missed by 0.4 eV per atom on average, and a compound carries its elements' errors in proportion.", "The states at the Fermi level are averaged over about 0.1 eV.", "The formation energy is relative to hcp Sc (ferromagnetic in r²SCAN, unlike the real metal; the moments lower that metal by about 40 meV per Sc atom) and fcc Rh."], "caution": "Some of these results are doubtful; see the notes after them.", "structure": {"cell": {"a": 6.412, "c": 5.835}, "sites": [["Sc", "8h", 0.1772, 0.6772, 0], ["Rh", "4a", 0, 0, 0.25]], "relaxed_in": "r²SCAN", "before_relaxation": {"source": "a calculated one from the Alexandria database", "space_group": "I4/mcm", "cell": {"a": 6.43, "c": 5.841}, "sites": [["Sc", "8h", 0.1756, 0.6756, 0], ["Rh", "4a", 0, 0, 0.25]]}}, "values": {"formation_energy_eV_per_atom": -0.707, "energy_above_hull_meV_per_atom": 29, "cohesive_energy_eV_per_atom": 5.21, "band_gap_eV": 0.0, "states_at_fermi_level_per_eV_per_atom": 1.01, "unenhanced_sommerfeld_coefficient_mJ_per_K2_per_mol_of_atoms": 2.37, "density_g_per_cm3": 5.34, "volume_Å3_per_atom": 19.99, "magnetic_order": "ferromagnetic", "kind_of_order_is_decided_in_this_method": false, "net_moment_μB_per_formula_unit": 0.29, "dimensions_of_bonding": 3, "is_polar": false, "nearest_neighbours_Å": {"Sc–Rh": 2.78}, "neighbours": {"Sc": "4 Rh at 2.78 Å and 11 Sc at 3.20 to 3.70 Å", "Rh": "8 Sc at 2.78 Å and 2 Rh at 2.92 Å"}, "lowest_mixture_of_other_formulas": [{"formula": "Sc11Rh4", "space_group": "Fm-3m", "share_of_atoms": 0.714, "formation_energy_eV_per_atom": -0.601, "structure_is_by_analogy": true}, {"formula": "ScRh", "space_group": "Pm-3m", "share_of_atoms": 0.286, "formation_energy_eV_per_atom": -1.075, "structure_is_from": "the Materials Project"}], "energy_above_that_mixture_meV_per_atom": 29}, "notes_on_the_results": {"notes": ["Another structure of this formula, one built by analogy with a form of Sc₂Ir, in space group Fd-3m, lies 1 meV per atom below the crystal, which counts as a tie, and its volume is about 4% smaller.", "The relaxed crystal is itself among the listed phases, one built by analogy.", "The magnetic order is undecided, since the lowest states are too close to rank with confidence. DFT often gives a metal weak moments that the real one lacks, so this one's may not be real."]}, "run_times": {"relaxation_and_ground_state": ["The learned potential PET-MAD, first guess at the structure, which DFT may not use (6 atoms): 19 s on 4 vCPUs (AMD EPYC).", "r²SCAN single point, 10 runs: from 6 s (6 atoms, 256 k-points, light settings) to 52 s (6 atoms, 256 k-points, spin-polarised, light settings) on 4 vCPUs, summing to 4.1 min.", "r²SCAN relaxation, 3 runs (6 atoms): from 7 s (9×9×9 k-mesh, 5 steps) to 20 s (7×7×7 k-mesh, spin-polarised, 7 steps) on 16 vCPUs (AMD EPYC), summing to 44 s.", "r²SCAN single point with band energies (6 atoms, 9×9×9 k-mesh, bands at 163 k-points, spin-polarised): 12 s on 16 vCPUs (AMD EPYC).", "Together these used 33 vCPU-minutes."]}}